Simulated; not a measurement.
{"formula": "TaV3Mo8", "space_group": "Cmmm", "property": "orbital make-up of the electronic states", "method": {"name": "r²SCAN, with Löwdin's projections of the states", "program": "our DFT code", "known_error": "In our tests on 61 crystals, our DFT code and VASP agreed within 0.05 eV on a centre and 1 point on a share nine times in ten, but another choice of orbitals often changes a share by 10 to 60% of itself, and typically moves a centre by 0.1 eV, or by 0.3 for an early metal's d and 0.7 for a metal's p."}, "notes": ["Our DFT code projects the states on free atoms' orbitals, made orthogonal by Löwdin's method, and our own script averages over energy, so counts and shares are approximate.", "A shell's centre is the mean energy of the middle 80% of its filled states, over all its element's atoms, and its marks are the means around their 10% and 90% points. Its count includes its share of the bonds, so a formally empty shell has one too.", "Energies are from the Fermi level, and states are counted down to −17 eV. A shell may have gaps between its marks, so its centre is a mean and needn't be a level. Weight in a distant band can pull a mark far out, and the centre too.", "Densities of states are of both spins, and are converged to about 5%, except beside narrow peaks and in dips. Those at the Fermi level are averaged over about 0.1 eV, so beside a steep edge they take in its tail.", "The rest of the states lies in shells that aren't named, such as most elements' outer s, or in no orbital, as between the atoms. Most metals' empty p shells aren't projected on, so their neighbours' counts and shares take in part of that weight.", "These states are calculated without spin–orbit coupling, which would split Ta 5d."], "structure": {"cell": {"a": 4.469, "b": 9.378, "c": 8.7}, "sites": [["Ta", "2a", 0, 0, 0], ["V", "2d", 0, 0, 0.5], ["V", "4j", 0, 0.3335, 0.5], ["Mo", "4i", 0, 0.3309, 0], ["Mo", "4l", 0, 0.5, 0.2571], ["Mo", "8n", 0, 0.1676, 0.2604]], "relaxed_in": "r²SCAN", "starting_structure": "a calculated one from the Alexandria database"}, "values": {"filled_shells": {"Ta 5d": {"electrons_per_atom": 3.9, "centre_eV": -2.56, "lower_mark_eV": -4.4, "upper_mark_eV": -0.7}, "V 3d": {"electrons_per_atom": 3.9, "centre_eV": -1.57, "lower_mark_eV": -3.4, "upper_mark_eV": -0.4}, "Mo 4d": {"electrons_per_atom": 5.2, "centre_eV": -2.57, "lower_mark_eV": -4.3, "upper_mark_eV": -0.9}}, "states_at_the_fermi_level_per_eV_per_atom": 0.57, "mean_states_per_eV_per_atom_in_ranges_from_the_fermi_level": {"−1.5 to 0 eV": 1.09, "−0.3 to 0 eV": 0.63, "0 to 0.3 eV": 0.48, "0 to 1.5 eV": 0.7}, "shares_at_the_fermi_level_percent": {"Mo 4d": 45, "V 3d": 32, "Ta 5d": 5, "the rest": 17}, "states_at_the_fermi_level_per_eV_per_atom_of_its_element": {"Ta 5d": 0.36, "V 3d": 0.74, "Mo 4d": 0.39}}, "ground_state": {"method": "r²SCAN", "program": "our DFT code", "energy_above_hull_meV_per_atom": 41, "magnetic_order": "none"}, "notes_on_the_results": {"notes": ["Within 1.5 eV of the Fermi level the density of states, per eV and atom and averaged over about 0.1 eV, is highest (1.49) at −1.35 eV. Within 1.5 eV of the Fermi level it is lowest (0.45) at +0.25 eV."]}, "run_times": {"this_property": ["Our DFT code, r²SCAN single point with density of states (12 atoms, 324 k-points, 2,048-point k-mesh for the density of states): 73 s on 16 vCPUs (Intel Xeon)."]}}